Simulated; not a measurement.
{"formula": "SrCa7Mn6Ti2O24", "space_group": "Amm2", "property": "altermagnetism and spin splitting", "method": {"name": "r²SCAN+U (U = 1.7 eV on Mn and 1.4 eV on Ti)", "program": "dft", "known_error": "Its classing of a given order agreed with a second analysis for all 137 antiferromagnets in our tests, and r²SCAN overstated the largest splitting by 40% in the one metal that we set against photoemission (Yang et al., arXiv:2405.12575)."}, "notes": ["But for a few atoms, the crystal's cell is nearly 2 copies of a smaller one. The smaller cell's bands and phonon branches are folded into this one's zone, so a gap may be direct, or a state or mode lie at Γ, only by that folding.", "The remaining notes are on the crystal's structure and ground state.", "In our tests on oxides, the gap in r²SCAN with a U missed measured ones by 0.5 eV on average, and was about as often too wide as too narrow.", "r²SCAN+U can choose the wrong magnetic order, or give one to a crystal that really has none."], "caution": "The crystal's structure or ground state is in some doubt; see the notes after the results.", "values": {"is_altermagnet": true, "largest_spin_moment_within_a_sphere_μB": 2.52, "wave_type": "d", "mean_splitting_in_the_top_1_eV_of_filled_states_eV": 0.014, "mean_splitting_in_the_bottom_1_eV_of_empty_states_eV": 0.007, "largest_splitting_in_those_filled_states_eV": 0.108, "is_clearly_below_other_sorts_of_order": true, "best_other_order_less_best_altermagnet_meV_per_magnetic_atom": 1.9}, "structure": {"cell": {"a": 7.475, "b": 10.617, "c": 10.713}, "sites": [["Sr", "2a", 0, 0, -0.003], ["Ca", "2a", 0, 0, 0.5073], ["Ca", "2b", 0.5, 0, -0.0067], ["Ca", "2b", 0.5, 0, 0.4998], ["Ca", "4d", 0, 0.2448, 0.7447], ["Ca", "4e", 0.5, 0.2475, 0.7545], ["Mn", "4c", 0.2515, 0, 0.7483], ["Mn", "8f", 0.2514, 0.249, 0.5003], ["Ti", "4c", 0.2509, 0, 0.251], ["O", "2a", 0, 0, 0.289], ["O", "2a", 0, 0, 0.7734], ["O", "2b", 0.5, 0, 0.2108], ["O", "2b", 0.5, 0, 0.7155], ["O", "4d", 0, 0.2424, 0.4617], ["O", "4e", 0.5, 0.2426, 1.0386], ["O", "8f", 0.2859, 0.1244, 0.8744], ["O", "8f", 0.2112, 0.1305, 0.1265], ["O", "8f", 0.296, 0.1269, 0.3787], ["O", "8f", 0.2149, 0.124, 0.624]], "relaxed_in": "r²SCAN+U (U = 1.7 eV on Mn and 1.4 eV on Ti)", "starting_structure": "a calculated one from the Alexandria database"}, "ground_state": {"method": "r²SCAN+U", "program": "dft", "energy_above_hull_meV_per_atom": 23, "magnetic_order": "antiferromagnetic"}, "notes_on_the_results": {"notes": ["In the calculated order, spins are opposed in all of the Mn1–Mn1 pairs at 3.72 Å and in all of the Mn2–Mn2 pairs at 3.72 Å. An element's sites are numbered as they come in the structure. The real crystal's pattern can be another.", "It is an altermagnet, of d-wave type. No translation or inversion takes one spin's atoms to the other's, but a twofold rotation does. So the two spins' bands are split, with a sign that changes across two surfaces through Γ. Of the orders that were searched, the best that isn't an altermagnet lies 1.9 meV per Mn higher. An order that alternates from cell to cell is no altermagnet. For each of the 5 distinct ways to double the cell, the one that is most like this order was also run, with no atom moved from this order's own relaxed structure. The lowest of those, which alternates across the (011) planes, lies 2.8 meV per Mn higher. The energy that is given for the best other order counts the lowest of the doubled cells too.", "The splittings leave out spin–orbit coupling, and are between each band and the same band of the other spin at its k-point. A mean splitting is over a mesh of 251 k-points that is skewed to keep off the planes where symmetry allows no splitting. The largest splitting found in the top 1 eV of the filled states is 0.11 eV, between −0.85 and −0.74 eV from the valence top, at a point near k = (0.38, 0, 0.25). Bands are paired in order of energy, which understates a splitting where they cross. Here k is in the reciprocal axes of the conventional cell.", "The remaining notes are on the crystal's structure and ground state.", "The crystal's relaxation moved far from the starting structure."]}, "run_times": {"this_property": ["r²SCAN+U single point with band energies (40 atoms, 96 k-points, bands at 125 k-points, spin-polarised): 5.9 min on 16 vCPUs (Intel Xeon).", "r²SCAN+U single point, 6 runs (spin-polarised): from 53 s to 2.2 min (both of those: 80 atoms, 32 k-points) on 16 vCPUs, summing to 9.3 min.", "Together these used 4.1 vCPU-hours."]}}